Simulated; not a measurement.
{"formula": "CdZn3Se4", "space_group": "P-4m2", "property": "point defect", "of": {"defect": "Se on Zn's site", "site": ["Zn", "1d", 0, 0, 0.5]}, "method": {"name": "r²SCAN+rVV10 supercell at one k-point, searched from several starting structures in PBEsol, corrected for its size, and set against HSE06's band edges", "program": "VASP 6.6.1, with our DFT code for the band edges and the permittivity, and pydefect 0.10.1 for the correction", "known_error": "This sort of defect wasn't checked systematically, but donors' levels deeper than 0.1 eV were 0.4 eV from measured ones on average, and anion vacancies' 0.6 eV; formation energies were 0.5 eV off for Schottky and Frenkel pairs, nearly all in halides, and a like calculation of neutral oxygen vacancies was 0.8 eV off."}, "notes": ["Charges from +4 to −2 were calculated, in a supercell of 64 atoms whose images lie 11.5 Å apart. There, at one mean-value k-point, away from Γ, VASP relaxed 26 defect structures with PBEsol, and then, with r²SCAN+rVV10, the best at each charge that the defect held. A relaxation stops, often at its first step in the second functional, once it is predicted to gain under 4 meV more in the first or 8 meV in the second, and that gain is counted. One that runs out of steps may have up to 50 meV left. The size correction (after Kumagai and Oba) uses a static permittivity of 9.5 to 9.6 by axis. Of two sites it is on the one that is lowest at a charge of +4, by 0.09 eV in PBEsol. Its other charges were started only there, and on another site its levels may differ.", "The remaining notes are on the crystal's structure and ground state.", "The gap in r²SCAN+rVV10 is typically 20 to 30% too narrow, by our tests."], "caution": "Some of these results are doubtful; see the notes after them.", "values": {"host_band_gap_eV": 2.11, "stable_charges": [2, 1, 0, -1, -2], "transition_levels": [{"charges": "+2/+1", "above_valence_band_eV": 0.16, "below_conduction_band_eV": 1.95}, {"charges": "+1/0", "above_valence_band_eV": 0.63, "below_conduction_band_eV": 1.48}, {"charges": "0/-1", "above_valence_band_eV": 1.69, "below_conduction_band_eV": 0.42}, {"charges": "-1/-2", "above_valence_band_eV": 1.73, "below_conduction_band_eV": 0.38}], "formation_energy_with_fermi_level_at_valence_band_top_eV": {"+2": 0.92, "+1": 1.07, "0": 1.7, "-1": 3.39, "-2": 5.12}, "formation_energy_with_fermi_level_in_mid_gap_eV": 1.7, "growth_for_these_energies": {"favours_the_defect": "most", "chemical_potentials_from_elements_at_0_K_eV": {"Se": 0.0, "Zn": -1.66}, "in_equilibrium_with": ["the phases into which the crystal would decompose, in its place", "elemental Se", "solid CdSe from the Materials Project"]}, "opposite_growth": {"chemical_potentials_from_elements_at_0_K_eV": {"Se": -1.45, "Zn": -0.2}, "in_equilibrium_with": ["the phases into which the crystal would decompose, in its place", "elemental Cd", "solid ZnSe from the Materials Project"], "adds_to_formation_energy_eV": 2.91}, "unpaired_electrons": {"+2": 0, "+1": 1, "0": 0, "-1": 1, "-2": 0}, "capture_of_a_carrier": {"charge_before": 1, "captures": "electron", "zero_phonon_line_eV": 1.48, "relaxation_energy_eV": 0.42, "mean_phonon_energy_meV": 22, "huang_rhys_factor": 19.2, "classical_barrier_to_nonradiative_capture_eV": 0.67, "emission_peak_if_radiative_eV": 1.06, "emission_width_at_300_K_eV": 0.36}}, "structure": {"cell": {"a": 4.051, "c": 11.604}, "sites": [["Cd", "1a", 0, 0, 0], ["Zn", "1d", 0, 0, 0.5], ["Zn", "2f", 0.5, 0.5, 0.2616], ["Se", "2g", 0, 0.5, 0.1432], ["Se", "2g", 0, 0.5, 0.6192]], "relaxed_in": "r²SCAN+rVV10", "starting_structure": "a calculated one from the Alexandria database"}, "ground_state": {"method": "r²SCAN+rVV10", "program": "our DFT code", "energy_above_hull_meV_per_atom": 10, "magnetic_order": "none"}, "notes_on_the_results": {"notes": ["Aligned by the mean electrostatic potential, HSE06's valence-band top lies 0.31 eV below r²SCAN+rVV10's, and its conduction-band bottom 0.26 eV above r²SCAN+rVV10's, whose gap is 1.54 eV with the supercell's settings. Unless it is said below, a deep level stays put while those edges move, so its depth changes by that edge's shift.", "At a charge of +2, it has 4 Se at 2.50 to 2.66 Å, where Zn had 4 Se at 2.45 Å. At a charge of +1, with one unpaired electron and 82% of the atoms' spin on two Se, it has 4 Se at 2.53 to 3.04 Å, where Zn had 4 Se at 2.45 Å, and lies 0.6 Å off the site. At a charge of 0, it has 3 Se at 2.53 to 2.57 Å, where Zn had 4 Se at 2.45 Å (of which 1 Se is now 3.31 Å away), and lies 0.9 Å off the site. At a charge of −1, with one unpaired electron and 57% of the atoms' spin on one Se, it has 3 Se at 2.50 to 3.02 Å and 1 Zn at 2.80 Å, where Zn had 4 Se at 2.45 Å (of which 1 Se is now 3.37 Å away), and lies 1.2 Å off the site, and one Se atom has moved 0.7 Å away from the defect's site. At a charge of −2, it has 2 Se at 2.48 to 2.79 Å and 2 Zn at 2.49 to 2.60 Å, where Zn had 4 Se at 2.45 Å (of which 2 Se are now 3.47 Å away), and lies 1.6 Å off the site, and one Se atom has moved 1.2 Å away from the defect's site.", "These energies put the crystal 10 meV per atom above its competing phases of other formulas, which is within the functional's error, so it is taken as level with them, which narrows the chemical potentials' range or fixes them.", "At a charge of +1 the defect can capture an electron from the conduction-band bottom, which frees 1.48 eV. The atoms then move, by 3.6 amu^½ Å in mass-weighted distance, and give 0.42 eV to phonons, so the emission peaks at 1.06 eV. Of that relaxation, 0.08 eV is the correction for the cell's size, mostly for the ions' polarisation beyond it. The motion and its forces are only those within the cell. By the forces that set off that motion, the phonons' mean energy is 22 meV, and so the Huang–Rhys factor is 19. That makes the band 0.22 eV wide at half its height in the cold, and 0.36 eV at 300 K. The two states' parabolas cross 0.67 eV up, which is the classical barrier to capture without light. Any error in HSE06's gap passes into these energies. Stiff modes rule the phonons' mean energy, so the Huang–Rhys factor is a lower bound. In our tests in GaN, this method's emission peaks were 0.15 to 0.9 eV too low.", "That near the valence-band top, and at so high a charge, (+2/+1) may not lie in the gap at all, given the error of the correction for the cell's size.", "The level (+2/+1) lies inside r²SCAN's own valence band, and would leave the gap if it moved with that edge to HSE06's. The charge −1 is stable by only 0.02 eV, which is within this method's error, so it may not be stable at all. Only the nearest neighbours are listed, so longer bonds may be left out."]}, "run_times": {"this_property": ["Our DFT code, r²SCAN single point, 2 runs (8 atoms): 9 s (50 k-points) and 14 s (196 k-points) on 4 vCPUs (AMD EPYC).", "Our DFT code, r²SCAN single point with band energies, 3 runs (8 atoms): from 7 s (50 k-points, bands at 3 k-points) to 16 s (50 k-points, bands at 58 k-points) on 4 vCPUs (AMD EPYC), summing to 33 s.", "Our DFT code, HSE06 single point (8 atoms, 50 k-points): 25 s on 16 vCPUs (AMD EPYC).", "Our DFT code, r²SCAN DFPT Γ-point phonons, permittivity and Born charges with their ground state (8 atoms, 100 k-points, 324-point k-mesh for the density and further k-points of its own for the field's response): 54 s on 16 vCPUs (AMD EPYC).", "pydefect, finite-size charge corrections, 25 runs: 2 to 3 s each on 4 vCPUs (AMD EPYC), summing to 57 s.", "Its runs, timed or not, include those on the perfect crystal, and any on an element, but not those behind its hull of competing phases."]}}